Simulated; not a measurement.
{"material": "amorphous Zr₅₀N₄₀Ta₁₀", "nominal_atomic_percent": {"N": 40.0, "Ta": 10.0, "Zr": 50.0}, "how_its_cells_were_made": "The learned potential PET-MAD-S 1.6 cooled 6 melts of about 100 atoms (starting temperature 3900 to 4500 K) at 90 to 810 K/ps, with its pressure corrected to DFT's, to 45% of their starting temperature, and then to 300 K in a few ps. VASP, in r²SCAN at one k-point, without spin, then relaxed each glass's atoms and volume at 0 K. Springs keep nitrogen atoms from pairing while a cell is hot, so a real melt might lose that nitrogen as gas. So fast a quench leaves more disorder than a real glass has, and the composition may really crystallise or unmix.", "cell": "Number 6 of 6. One cell's values scatter about the glass's.", "atoms_in_the_cell": {"N": 40, "Ta": 10, "Zr": 50}, "structure": {"method": "A learned potential's quench, relaxed in r²SCAN by VASP.", "cubic_cell_side_angstrom": 11.517, "positions_angstrom": {"N": [[10.68, 3.72, 11.37], [0.97, 5.12, 2.1], [4.91, 0.4, 5.74], [3.36, 3.68, 1.53], [5.19, 1.25, 2.99], [2.55, 9.34, 3.01], [7.22, 3.32, 8.11], [1.47, 10.22, 11.31], [4.86, 2.64, 9.22], [11.24, 11.38, 3.37], [11.41, 0.79, 0.47], [7.48, 7.22, 4.63], [10.37, 2.07, 6.01], [7.32, 7.9, 10.7], [5.16, 7.0, 8.67], [7.26, 8.79, 7.75], [8.79, 8.38, 1.76], [8.98, 5.86, 0.45], [5.94, 7.73, 1.82], [6.06, 10.59, 11.03], [8.3, 1.54, 0.14], [7.25, 2.34, 5.59], [0.99, 4.1, 4.96], [3.09, 4.79, 9.91], [1.3, 8.17, 8.97], [9.42, 5.61, 7.71], [7.89, 1.99, 2.72], [0.8, 11.49, 6.2], [1.16, 5.08, 8.03], [3.39, 6.64, 2.63], [3.21, 7.82, 10.94], [10.6, 9.44, 5.26], [1.11, 11.07, 8.84], [4.8, 4.14, 4.09], [10.41, 2.95, 8.66], [7.12, 5.01, 2.24], [2.5, 0.53, 3.95], [7.18, 5.17, 9.85], [4.39, 10.3, 8.33], [8.23, 11.15, 6.43]], "Ta": [[0.89, 4.09, 9.88], [4.42, 4.88, 5.92], [7.87, 11.44, 10.41], [1.02, 8.19, 11.2], [7.0, 4.22, 6.35], [6.34, 8.76, 3.83], [11.12, 4.93, 3.73], [8.87, 10.2, 8.32], [8.91, 5.98, 5.74], [10.99, 10.64, 10.43]], "Zr": [[4.16, 2.16, 4.74], [5.55, 6.15, 3.3], [11.18, 6.75, 8.65], [8.58, 1.71, 7.45], [6.02, 10.44, 6.81], [9.32, 4.57, 9.72], [7.08, 0.58, 4.38], [6.89, 6.03, 0.2], [6.45, 0.79, 1.26], [11.14, 5.69, 0.56], [0.17, 1.26, 7.84], [3.91, 8.43, 1.49], [0.24, 9.62, 7.52], [10.93, 4.06, 6.83], [2.98, 6.7, 8.96], [3.75, 3.11, 11.03], [10.12, 0.02, 5.33], [9.0, 2.94, 4.39], [1.71, 0.87, 10.58], [5.56, 2.03, 7.23], [6.93, 2.76, 10.25], [8.55, 8.94, 5.81], [5.92, 7.23, 6.5], [7.87, 6.9, 8.67], [10.14, 9.43, 2.86], [4.22, 10.77, 3.79], [10.12, 1.83, 10.51], [2.66, 9.7, 9.53], [2.62, 4.6, 3.39], [5.65, 3.44, 2.24], [8.72, 6.43, 2.69], [1.2, 10.13, 4.58], [7.05, 9.27, 0.98], [1.24, 10.9, 1.79], [4.88, 0.46, 9.81], [1.21, 7.48, 2.63], [3.5, 7.92, 4.67], [9.46, 8.04, 11.21], [1.79, 5.75, 6.13], [0.93, 1.89, 4.65], [2.76, 5.72, 0.52], [5.4, 4.84, 8.85], [3.22, 1.61, 2.11], [3.01, 11.47, 6.91], [2.86, 3.26, 7.98], [5.82, 8.94, 9.48], [9.69, 0.71, 1.95], [11.22, 7.45, 5.13], [8.71, 3.55, 1.23], [0.66, 2.91, 1.18]]}}, "density": {"method": "The volume that VASP's r²SCAN gave after the learned potential's quench.", "known_error": "Against 31 measured amorphous metals it was 3% high on average, and its root-mean-square error in a change was 9%.", "g_per_cm3": 7.53}, "resistivity": {"method": "Calculated by the Kubo–Greenwood formula, in r²SCAN without spin, by our plane-wave PAW DFT code, at 500 eV on a shifted 3×3×3 mesh. The formula's delta function is broadened to a half-width of 0.1 eV at 1/e of its height. The conductivity is averaged over the axes. The structure is VASP's relaxed one, with no thermal motion, so the temperature enters only by the Fermi function. Spin–orbit coupling, localisation beyond the cell, and a real sample's impurities, voids and surfaces are left out.", "known_error": "It narrowly missed our bar on 93 measured amorphous metals with under 40% of Mn, Fe and Co. It was about 10% low on average, and the root-mean-square error of the logarithm was 26% (32% among films), against 53% for one constant. By a split made afterwards, the 71 that are based on transition metals give 21% against 28%, with 83% of clearly different pairs in the right order, where our bar is 85%. All ten that measure over 300 µΩ cm came out at 0.4 to 0.7 of that. Only one of the 93 held nitrogen, and none was a boride or phosphide of an early transition metal.", "cautions": ["Some of these results are doubtful; see the notes after them."], "at_300_k_microohm_cm": 301.0, "at_other_broadenings_microohm_cm": {"0.05 eV": 343.0, "0.2 eV": 280.0, "0.4 eV": 268.0}, "notes_on_the_results": {"cautions": ["In this cell, Bragg reflections are stronger than in most of our glasses, and such partial order can lower the resistivity.", "In this cell, the program found no broadening at which the conductivity is level at 300 K.", "The ten checked alloys that were calculated at over 200 µΩ cm came out at 0.5 to 1.4 of their measured values, and mostly too low."]}}, "density_of_states": {"method": "Our sums over the same levels, in r²SCAN without spin, by our plane-wave PAW DFT code, each broadened by exp(−x²/s²) with s = 0.15 eV, and counting both spins.", "known_error": "It wasn't checked against measurements. A measured Sommerfeld coefficient is larger than the bare one, by the electrons' coupling to vibrations and spins.", "at_the_fermi_level_per_ev_and_atom": 0.42}, "run_times": ["r²SCAN ground state and Kubo–Greenwood sums in our DFT code (100 atoms): 168 s on 16 vCPUs (AMD EPYC)."]}